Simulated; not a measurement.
{"formula": "CaLa2O4", "space_group": "Pnma", "property": "surface energy and band edges", "of": {"face": "(1 0 1)", "termination": "LaO, with Ca at 0.40 Å beneath it as cut"}, "method": {"name": "r²SCAN on a slab, with HSE06 for the band edges that are marked so", "program": "dft", "known_error": "In our tests on ten faces, ionisation energies were on average 0.4 eV off in HSE06 and 0.8 in r²SCAN, and up to 1.1 and 1.7 too low (MgO), and seven faces' affinities 0.3 and 0.4 eV off on average, and up to 0.9 and 1.2; the surface energy is untested."}, "notes": ["The band edges are the crystal's own, and leave out the face's states in the gap.", "The cut breaks 14.0 La–O (2.30 to 2.75 Å) and 10.5 Ca–O (2.29 to 2.60 Å) bonds per nm², for the two new faces together.", "The slab is bare and stoichiometric. A learned potential (PET-OMat) chose its cut and starting positions, from which r²SCAN relaxed it, with its middle held. A reconstruction may have been missed.", "The remaining notes are on the crystal's structure and ground state.", "The gap in r²SCAN is typically 20 to 30% too narrow, by our tests."], "caution": "Some of these results are doubtful; see the notes after them.", "values": {"surface_energy_J_per_m2": 1.05, "ionisation_energy_eV": 4.62, "electron_affinity_eV": 1.13, "ionisation_energy_hse06_eV": 5.28, "electron_affinity_hse06_eV": 0.76, "gap_at_face_eV": 2.94, "filled_surface_states_above_valence_top_eV": 0.2, "empty_surface_states_below_conduction_bottom_eV": 0.35, "tensile_surface_stress_averaged_over_directions_N_per_m": -1.0, "outer_atoms_move_out_from_slab_middle_A": {"O": -1.09, "La": 0.11}}, "structure": {"cell": {"a": 10.267, "b": 3.614, "c": 11.965}, "sites": [["Ca", "4c", 0.2514, 0.25, 0.1394], ["La", "4c", 0.0643, 0.25, 0.8767], ["La", "4c", 0.1046, 0.25, 0.3914], ["O", "4c", 0.0587, 0.25, 0.5937], ["O", "4c", 0.2668, 0.25, 0.7946], ["O", "4c", 0.3358, 0.25, 0.504], ["O", "4c", 0.5389, 0.25, 0.302]], "relaxed_in": "r²SCAN", "starting_structure": "a guess, made by putting other elements into a known structure and scaling its cell", "slab": {"atoms": 84, "thickness_A": 23.4, "surface_cell": {"a": 3.61, "b": 15.77, "gamma": 90.0}}}, "ground_state": {"method": "r²SCAN", "program": "dft", "energy_above_hull_meV_per_atom": 131, "magnetic_order": "none"}, "notes_on_the_results": {"notes": ["Relaxing forms new Ca–O bonds of 2.17 Å in place of severed ones.", "It moves O atoms by up to 2.7 Å, so the values are of a face that has rearranged, and may no longer end as it was cut.", "The lowest of the face's empty states lies only 1.48 eV under the vacuum level, and so may reach well outside the face.", "The remaining notes are on the crystal's structure and ground state.", "The crystal's relaxation moved far from the starting structure."]}, "run_times": {"this_property": ["The learned potential PET-OMat, first guess at the structure, which DFT may not use (28 atoms): 10 s on 4 vCPUs (AMD EPYC).", "The learned potential PET-OMat, screening and relaxations of candidate slabs, 4 runs: from 80 s (at most 128 atoms, 1 face) to 17 min (at most 128 atoms, 13 faces) on 16 vCPUs, summing to 28 min.", "r²SCAN relaxation in a fixed cell, 6 runs (10 k-points, cell with vacuum): from 26 s (28 atoms, 7 steps) to 2.5 min (84 atoms, 11 steps) on 16 vCPUs (Intel Xeon), summing to 7.3 min.", "r²SCAN single point, 8 runs: from 20 s (28 atoms, 36 k-points) to 92 s (28 atoms, 12 k-points, cell with vacuum) on 4 vCPUs (Intel Xeon), summing to 8.0 min.", "r²SCAN single point, 4 runs (12 k-points, cell with vacuum): from 24 s (56 atoms) to 65 s (84 atoms) on 16 vCPUs, summing to 2.8 min.", "r²SCAN single point with band energies, 3 runs (12 k-points, bands at 21 k-points, cell with vacuum): from 49 s (56 atoms) to 4.9 min (84 atoms) on 16 vCPUs, summing to 6.7 min.", "r²SCAN single point with band energies, 2 runs (28 atoms, bands at 1 k-point): 30 s (12 k-points) and 43 s (24 k-points) on 4 vCPUs (Intel Xeon).", "HSE06 single point with band energies (28 atoms, 12 k-points, bands at 1 k-point): 32 s on 16 vCPUs (AMD EPYC).", "HSE06 single point, 3 runs (cell with vacuum): from 63 s (28 atoms, 8 k-points) to 1.9 min (56 atoms, 4 k-points) on 16 vCPUs (Intel Xeon), summing to 4.2 min.", "Together these used 14 vCPU-hours.", "These runs were for 3 cuts of its faces together."]}}